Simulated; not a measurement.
{"formula": "HfCrZn11", "space_group": "C2/m", "property": "altermagnetism and spin splitting", "method": {"name": "r²SCAN", "program": "dft", "known_error": "Its classing of a given order agreed with a second analysis for all 137 antiferromagnets in our tests, so it is as sure as the calculated order and structure."}, "notes": ["The values leave out spin–orbit coupling.", "The remaining notes are on the crystal's structure and ground state.", "r²SCAN puts the magnetic metals Cr, Fe and Co too low in energy beside many of their compounds, so one that has been made can seem unstable, most of all where that element is among its competing phases.", "r²SCAN can give a metal moments that are too large, or that the real one lacks, and can choose the wrong order."], "values": {"is_altermagnet": false, "largest_spin_moment_within_a_sphere_μB": 3.22}, "structure": {"cell": {"a": 5.138, "b": 12.171, "c": 6.596, "beta": 111.95}, "sites": [["Hf", "2a", 0, 0, 0], ["Cr", "2c", 0, 0, 0.5], ["Zn", "2d", 0, 0.5, 0.5], ["Zn", "4e", 0.25, 0.25, 0], ["Zn", "8j", 0.105, 0.3937, 0.2111], ["Zn", "8j", 0.1666, 0.1748, 0.3488]], "relaxed_in": "r²SCAN", "starting_structure": "a calculated one from the Alexandria database"}, "ground_state": {"method": "r²SCAN", "program": "dft", "energy_above_hull_meV_per_atom": 62, "magnetic_order": "antiferromagnetic"}, "notes_on_the_results": {"notes": ["In the calculated order, spins are opposed in all of the Cr–Cr pairs at 5.14 Å and in 2/3 at 6.60 Å. The real crystal's pattern can be another.", "It isn't an altermagnet, since a translation takes one spin's atoms to the other's, which makes the two spins' bands the same at every k-point. None of the orders that were searched is one."]}}